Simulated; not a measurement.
{"formula": "TiIrZnAl", "space_group": "F-43m", "property": "Pockels effect", "method": {"name": "r²SCAN perturbation theory for χ⁽²⁾, the Raman tensors, the Born charges and the vibrations at Γ, in a clamped cell at 0 K and at low optical frequency", "program": "The DFT code, with our own scripts for combining those by Veithen, Gonze and Ghosez's formula", "known_error": "In our tests on three crystals whose gaps in r²SCAN are under 1.5 eV, CdSe's r was 0.9 times the measured one, GaAs's 1.4 times, and CuCl's had the wrong sign."}, "notes": ["r is in Voigt's notation, with x, y and z along a, b and c. Symmetry gives the entries that aren't listed, and all change sign in the inverted crystal.", "Each largest value is over all polarisations of the light and directions of the field. The field's sense, which isn't given, is the one that makes r positive, and its parts' signs follow that.", "A field E changes the refractive index n by −n³rE/2.", "A direction in square brackets is a lattice vector's.", "The values leave out spin–orbit coupling.", "The remaining notes are on the crystal's structure and ground state.", "In an intermetallic compound, boride, carbide or silicide of a transition metal, the gap in r²SCAN can be too wide as well as too narrow."], "structure": {"cell": {"a": 6.117}, "sites": [["Ti", "4a", 0, 0, 0], ["Ir", "4c", 0.25, 0.25, 0.25], ["Zn", "4d", 0.75, 0.75, 0.75], ["Al", "4b", 0.5, 0.5, 0.5]], "relaxed_in": "r²SCAN", "starting_structure": "a calculated one from the Alexandria database"}, "values": {"largest_r_pm_per_V": 0.73, "largest_n3r_pm_per_V": 88.8, "largest_n3r_over_the_permittivity_along_the_field_pm_per_V": 1.72, "of_the_largest_r": {"light_polarised": "along [111]", "field": "along [111]", "electrons_part_pm_per_V": 1.35, "ions_part_pm_per_V": -0.62, "clamped_permittivity_along_the_field": 51.8, "vibrations_that_give_most": [{"frequency_cm-1": 123, "part_pm_per_V": -0.53, "kinetic_energy": "60% on Zn and 35% on Ir"}, {"frequency_cm-1": 265, "part_pm_per_V": -0.3, "kinetic_energy": "75% on Ti and 17% on Zn"}, {"frequency_cm-1": 297, "part_pm_per_V": 0.21, "kinetic_energy": "88% on Al"}]}, "r_pm_per_V": {"r41": 0.63}, "electrons_parts_pm_per_V": {"r41": 1.17}, "ions_parts_pm_per_V": {"r41": -0.53}, "refractive_index": 4.956}, "ground_state": {"method": "r²SCAN", "program": "dft", "energy_above_hull_meV_per_atom": 0, "magnetic_order": "none"}, "notes_on_the_results": {"notes": ["The electrons' response keeps r²SCAN's own gap, which is about 0.4 eV on its k-mesh, though a mesh can miss the band edges. The cell is clamped, as above its acoustic resonances, so the part that a piezoelectric strain adds is left out.", "The product n³r is largest for about the same light and field as r.", "The ratio of n³r to the clamped permittivity along the field is largest for about the same light and field as r."]}, "run_times": {"this_property": ["r²SCAN DFPT Raman tensors and χ⁽²⁾ with their ground state (4 atoms, 6×6×6 k-mesh, 10×10×10 k-mesh for the density and further k-points of its own for the field's response): 19 s on 16 vCPUs (AMD EPYC).", "r²SCAN DFPT Γ-point phonons, permittivity and Born charges with their ground state (4 atoms, 7×7×7 k-mesh, further k-points of its own for the field's response): 21 s on 4 vCPUs (AMD EPYC).", "Together these used 6.5 vCPU-minutes."]}}